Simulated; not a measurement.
{"material": "amorphous Ti₆₃Hf₃₇ oxide", "nominal_atomic_percent": {"Hf": 12.33, "O": 66.67, "Ti": 21.0}, "how_its_cells_were_made": "The learned potential PET-MAD-S 1.6 cooled 6 melts of about 100 atoms (starting temperature 3300 to 4300 K) at 73 to 94 K/ps, with its pressure corrected to DFT's, to 45% of their starting temperature, and then to 300 K in a few ps. VASP, in r²SCAN+rVV10 without spin, then relaxed each glass's atoms and volume at 0 K. Springs kept the hot anions from pairing. So fast a quench leaves more disorder than a real glass has, and the composition may really crystallise or unmix.", "cell": "Number 5 of 6. One cell's values scatter about the glass's.", "atoms_in_the_cell": {"Hf": 13, "O": 68, "Ti": 21}, "structure": {"method": "A learned potential's quench, last relaxed in r²SCAN+rVV10 by our DFT code.", "cubic_cell_side_angstrom": 10.569, "positions_angstrom": {"Hf": [[7.33, 9.59, 10.53], [9.27, 5.43, 3.46], [7.76, 3.76, 0.32], [10.0, 6.69, 0.48], [9.59, 1.13, 9.47], [8.59, 9.89, 6.81], [1.38, 3.45, 10.45], [2.88, 6.44, 0.41], [3.41, 0.51, 7.9], [4.54, 4.13, 9.12], [1.08, 3.71, 7.25], [0.11, 9.36, 3.33], [4.23, 9.34, 2.63]], "O": [[1.96, 9.92, 6.87], [9.89, 2.75, 0.57], [6.08, 2.62, 4.62], [8.83, 9.09, 2.6], [0.15, 0.54, 2.29], [5.92, 3.29, 7.64], [10.08, 10.12, 5.17], [0.63, 5.15, 4.19], [2.03, 9.48, 2.41], [8.48, 0.53, 0.65], [7.22, 5.16, 9.47], [3.31, 3.1, 3.63], [9.69, 4.44, 7.34], [6.24, 9.08, 1.62], [8.41, 7.85, 10.5], [5.4, 4.96, 2.32], [5.8, 3.2, 10.5], [5.85, 0.3, 9.96], [2.03, 1.93, 0.99], [3.35, 4.12, 0.46], [0.37, 10.3, 10.25], [2.6, 10.35, 9.57], [0.09, 2.53, 5.7], [9.46, 6.66, 5.5], [6.74, 0.19, 6.54], [5.95, 10.42, 3.7], [10.1, 0.55, 7.51], [3.08, 7.85, 9.36], [3.27, 7.34, 6.91], [3.82, 9.42, 4.79], [7.52, 2.58, 1.91], [1.92, 0.91, 4.6], [6.26, 7.98, 9.15], [8.24, 10.25, 8.79], [8.36, 1.31, 3.84], [0.0, 7.11, 2.56], [5.08, 5.39, 4.93], [3.84, 0.08, 1.15], [2.85, 5.5, 2.47], [2.83, 3.96, 6.01], [8.24, 4.43, 4.82], [7.54, 8.89, 5.14], [4.55, 6.05, 9.93], [1.13, 7.83, 0.2], [2.43, 4.2, 8.77], [3.93, 2.04, 9.19], [0.99, 5.32, 0.45], [0.46, 8.13, 7.9], [5.42, 7.9, 3.72], [7.69, 6.81, 3.7], [5.04, 2.05, 2.05], [0.44, 2.6, 8.89], [4.7, 5.57, 7.62], [4.58, 9.5, 7.42], [9.78, 3.31, 3.15], [3.83, 7.59, 1.77], [9.63, 6.23, 9.1], [7.46, 5.76, 7.17], [8.45, 7.95, 7.37], [1.23, 5.76, 6.89], [1.14, 8.12, 4.63], [2.08, 1.84, 7.0], [5.86, 7.67, 6.42], [8.27, 2.79, 9.18], [4.4, 1.34, 6.16], [8.79, 5.29, 1.41], [3.11, 6.76, 4.58], [8.05, 2.46, 6.52]], "Ti": [[2.55, 8.52, 5.75], [9.35, 1.76, 2.07], [6.2, 2.02, 6.36], [4.61, 7.38, 8.37], [10.25, 6.51, 7.24], [1.85, 0.16, 0.95], [1.54, 6.42, 3.53], [7.94, 3.97, 7.72], [7.74, 6.86, 8.88], [3.69, 5.6, 6.06], [0.74, 0.71, 6.06], [7.22, 8.64, 3.21], [1.4, 8.87, 9.25], [4.83, 1.45, 0.15], [4.61, 6.29, 3.37], [4.11, 3.72, 2.12], [3.04, 2.22, 5.16], [5.56, 9.34, 5.78], [9.04, 2.79, 4.82], [6.49, 1.6, 3.22], [7.61, 6.94, 5.68]]}}, "density": {"method": "The volume that VASP's r²SCAN+rVV10 gave after the learned potential's quench.", "known_error": "It was 4% from the measured density (root mean square) in 45 oxide glasses and dense films.", "g_per_cm3": 6.21}, "thermal_conductivity": {"method": "Calculated by the harmonic theory of Allen and Feldman, in r²SCAN+rVV10 without spin, by our plane-wave PAW DFT code. That relaxed the cell's atoms again at its volume, to 0.003 eV/Å, and found its force constants by perturbation theory, at 500 eV and Γ. They were interpolated to 4×4×4 wavevectors, with the long-ranged forces of the Born charges. A mode's diffusivity sums its couplings to the others by the heat flux, and we gave that sum's delta function a Gaussian's standard deviation of 1.2 meV, which is four spacings of the lower half of the modes. The modes have Bose–Einstein statistics, and the structure is frozen at every temperature. Anharmonicity, the long free paths of sound waves, any electrons' heat and a film's interfaces are left out.", "known_error": "It usually reads low, and it failed its check on films. For about 55 bulk oxide glasses at room temperature, it gave a median 0.8 of the measured value, and 0.65 to 1.1 for eight in ten. About a quarter of those were measured as diffusivities, which we multiplied by our own heat capacities. For 19 oxide and nitride films the median was 0.8 too, but that range was 0.5 to 1.6, and it predicted the changes between one laboratory's films no better than assuming none. In–Zn and In–Ga–Zn oxides read 0.45 to 0.75, and no oxide of Hf or Zr could be checked. Other temperatures are nearly unchecked, and the cold values can be much lower still, as Si₃N₄'s was at 100 K.", "at_300_k_w_per_m_k": 0.977, "along_x_y_and_z_at_300_k_w_per_m_k": [0.998, 0.998, 0.936], "by_temperature_w_per_m_k": {"100 K": 0.433, "150 K": 0.632, "200 K": 0.784, "250 K": 0.896, "300 K": 0.977, "400 K": 1.08, "500 K": 1.14, "600 K": 1.17}}, "dielectric_response": {"method": "Perturbation theory in r²SCAN+rVV10 by our DFT code, on a shifted 2×2×2 mesh, with the ions' part from the harmonic modes at Γ. One soft mode can dominate that part in a cell.", "known_error": "These weren't themselves checked against measurements. In 356 oxide cells both constants were a median 2% above those of a method in VASP, whose static constant erred by about 25% against measured oxides. That one was 1.6 to 1.8 times too high for five of nine films with much La or Zr, and only 0.4 to 0.6 of the four highest measured constants, those of Nb₂O₅, SrTa₂O₆, LaLuO₃ and a bismuth borate.", "electronic_dielectric_constant": 5.09, "static_dielectric_constant": 22.8, "mean_born_charges_e": {"Hf": 5.35, "O": -2.55, "Ti": 4.95}}, "run_times": ["r²SCAN+rVV10 relaxation, perturbation theory with a field and Allen–Feldman sums in our DFT code (102 atoms): 672 s on 16 vCPUs (AMD EPYC)."]}